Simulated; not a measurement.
{"formula": "Sn2P2Se6", "space_group": "P2_1/c", "property": "refractive index and optical absorption", "method": {"name": "r²SCAN+rVV10 by independent particles, moved to HSE06's gap, without excitons, local fields, phonons or spin–orbit coupling", "program": "dft", "known_error": "In our tests on 54 crystals with direct gaps over 1.2 eV, it missed the refractive index measured below the gap by 3% on average, while Abbe numbers were about a quarter too high, and absorption near the edge was often only half the measured."}, "notes": ["Local fields, which are strong in a molecule or a molecular ion, would lower the index most along its bonds, and can halve the birefringence.", "The onsets share the error of HSE06's gap. In our tests on 150 semiconductors to which it gave 1 to 4 eV, HSE06 missed the measured gap by 0.3 eV on average, and was up to about 1 eV too narrow in ionic ones.", "Coordinates of k are in the reciprocal axes of the conventional cell.", "The remaining notes are on the crystal's structure and ground state.", "The gap in r²SCAN+rVV10 is typically 20 to 30% too narrow, by our tests."], "caution": "Some of these results are doubtful; see the notes after them.", "structure": {"cell": {"a": 6.852, "b": 7.673, "c": 11.909, "beta": 124.36}, "sites": [["Sn", "4e", 0.2482, 0.128, 0.2891], ["P", "4e", 0.1224, 0.6062, 0.0673], ["Se", "4e", 0.1048, 0.1881, 0.9412], ["Se", "4e", 0.2912, 0.6985, 0.9646], ["Se", "4e", 0.3783, 0.0065, 0.7669]], "relaxed_in": "r²SCAN+rVV10", "starting_structure": "a measured one from the Crystallography Open Database"}, "values": {"refractive_index_at_long_wavelengths": 3.15, "electronic_permittivity": 9.92, "refractive_index_at_589_nm": 3.81, "refractive_index_at_589_nm_by_polarisation": {"at 11° from c": 3.71, "along b": 3.73, "at 45° from a": 3.97}, "birefringence_at_long_wavelengths": 0.082, "birefringence_at_589_nm": 0.257, "abbe_number": null, "onset_of_direct_absorption_at_1_per_μm_eV": 2.0, "onset_above_band_gap_eV": 0.29, "onset_of_direct_absorption_at_10_per_μm_eV": 2.43, "direct_absorption_at_589_nm_per_μm": 1.8, "efficiency_of_an_ideal_solar_cell_0.5_μm_thick_by_direct_absorption_percent": 19.3}, "ground_state": {"method": "r²SCAN+rVV10", "program": "dft", "energy_above_hull_meV_per_atom": 12, "magnetic_order": "none"}, "notes_on_the_results": {"notes": ["Every transition is moved up by 0.38 eV, which makes the least direct gap 1.88 eV, as in HSE06. The band gap in HSE06 is 1.71 eV, and without phonons nothing is absorbed between the two.", "The transition across r²SCAN+rVV10's least direct gap, at a point near k = (0.43, 0.02, −0.7), is weak: its Kane energy 2|p|²/m is 0.29 eV, as a mean over polarisations. The first transition at that point whose mean Kane energy is 1 eV or more lies 1.26 eV higher.", "Some polarisation reaches 1 per μm at 1.92 eV, and at 2.28 eV all of them do, a spread of 0.35 eV. The first polarisation lies nearly perpendicular to the bc plane and the last at 6° from c, 89° apart.", "Up to 9 eV, the mean ε₂, smoothed, has a peak of 16 at 3.7 eV.", "Light of 589 nm lies above the direct gap, so the index there is the real part of a complex one, which we haven't tested and which can change fast with the wavelength. The mean index rises by 0.4503 from 656 to 486 nm, for an Abbe number of 6.2, which doesn't count, since the crystal absorbs at or near those wavelengths.", "Sunlight (AM1.5G) offers 22.1 mA/cm² above the band gap of 1.71 eV, of which a film 500 nm thick on a mirror, with no reflection at its front, absorbs 14.9 by direct transitions. With only the radiative loss of a perfect absorber with that gap, a film's efficiency would be 19.3%."]}, "run_times": {"this_property": ["HSE06 single point with band energies (20 atoms, 36 k-points, bands at 6 k-points): 43 s on 32 vCPUs (AMD EPYC).", "r²SCAN+rVV10 single point with independent-particle optics, 2 runs (20 atoms, 36 k-points): 21 s (1 k-point for the optics, 36 empty bands) and 7.0 min (94 empty bands) on 16 vCPUs (AMD EPYC).", "Together these used 2.3 vCPU-hours."]}}